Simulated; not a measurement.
{"formula": "Ba2Mn2TiSi2O9(PO4)", "space_group": "P-1", "property": "effective masses", "method": {"name": "r²SCAN+U without spin–orbit coupling or phonons, as the bare bands' conductivity masses, averaged over each edge's carriers at 300 K", "program": "The DFT code and BoltzTraP2 26.3.1"}, "notes": ["A carrier's mass is the harmonic mean over directions.", "The distance to the next band is the least at one k-point, among the states within 0.1 eV of the edge.", "A density-of-states mass is that of one band with both spins which would hold as many carriers.", "The moments are held in their order, which a real crystal may have lost at 300 K. Another order, even of nearly the same energy, can halve or double a heavy mass.", "Values are capped at 50 mₑ. A heavier mass is only rough, and the interpolation's noise can make it far too light.", "These masses can depend strongly on the U, and with the same U two codes differed by a quarter in one of our tests. Real carriers in such a crystal may hop as small polarons, which are left out.", "Coordinates of k are in the reciprocal axes of the conventional cell.", "The remaining notes are on the crystal's structure and ground state.", "In our tests on oxides, the gap in r²SCAN with a U missed measured ones by 0.5 eV on average, and was about as often too wide as too narrow.", "r²SCAN+U can choose the wrong magnetic order, or give one to a crystal that really has none."], "caution": "Some of these results are doubtful; see the notes after them.", "values": {"electron_mass_mₑ": 4.1, "electron_masses_by_direction_mₑ": {"at 4° from a": 2.4, "at 5° from b": 3.1, "normal to the ab plane": "over 50"}, "electron_density_of_states_mass_mₑ": 2.6, "effective_density_of_conduction_states_at_300_K_per_cm3": 1.1e+20, "conduction_bottom_at": "zone-boundary point k = (0.5, 0, 0)", "distance_to_the_next_conduction_band_of_its_spin_eV": 0.57, "distance_to_the_conduction_bottom_of_the_other_spin_eV": 2.18, "hole_mass_mₑ": 8.9, "hole_masses_by_direction_mₑ": {"at 2° from a": 5.2, "at 2° from b": 6.8, "normal to the ab plane": "over 50"}, "hole_density_of_states_mass_mₑ": 6.0, "effective_density_of_valence_states_at_300_K_per_cm3": 3.7e+20, "valence_top_at": "zone-boundary point k = (0, 0.5, 0)", "distance_to_the_next_valence_band_of_its_spin_eV": 0.01, "distance_to_the_valence_top_of_the_other_spin_eV": 0.0}, "structure": {"cell": {"a": 5.415, "b": 7.042, "c": 14.727, "alpha": 84.31, "beta": 88.05, "gamma": 89.78}, "sites": [["Ba", "2i", 0.2359, 0.3466, 0.6627], ["Ba", "2i", 0.2603, 0.1744, 0.3994], ["Mn", "1a", 0, 0, 0], ["Mn", "1c", 0, 0.5, 0], ["Mn", "2i", 0.4835, 0.2479, 0.9976], ["Ti", "2i", 0.2256, 0.798, 0.7975], ["Si", "2i", 0.2786, 0.4886, 0.1851], ["Si", "2i", 0.2809, 0.9309, 0.1889], ["P", "2i", 0.2509, 0.7198, 0.4782], ["O", "2i", 0.0241, 0.836, 0.4441], ["O", "2i", 0.0223, 0.392, 0.2232], ["O", "2i", 0.0266, 0.0118, 0.2299], ["O", "2i", 0.1313, 0.2592, 0.9571], ["O", "2i", 0.2232, 0.7796, 0.9172], ["O", "2i", 0.24, 0.6999, 0.5842], ["O", "2i", 0.2555, 0.5286, 0.4371], ["O", "2i", 0.281, 0.7021, 0.2177], ["O", "2i", 0.3011, 0.5027, 0.0722], ["O", "2i", 0.2999, 0.9693, 0.0759], ["O", "2i", 0.4752, 0.9914, 0.7671], ["O", "2i", 0.4803, 0.6141, 0.7719], ["O", "2i", 0.4844, 0.8349, 0.445]], "relaxed_in": "r²SCAN+U (U = 1.7 eV on Mn and 1.4 eV on Ti)", "starting_structure": "a calculated one from the Materials Project"}, "ground_state": {"method": "r²SCAN+U", "program": "dft", "energy_above_hull_meV_per_atom": 30, "magnetic_order": "ferromagnetic", "kind_of_order_is_decided_in_this_method": false}, "notes_on_the_results": {"notes": ["Electrons, whose edge lies at the zone-boundary point k = (0.5, 0, 0): 2.40 mₑ at 4° from a, 3.09 at 5° from b and 37000 normal to the ab plane, with a harmonic mean of 4.05. Their density-of-states mass, that of one band with both spins which would hold as many carriers as all their valleys do, is 2.64 mₑ. At the edge's own wavevector, the next band of its spin lies 0.92 eV higher. Among the states within 0.1 eV of the edge, that vertical distance falls to about 0.57 eV. The other spin's edge lies about 2.18 eV higher.", "Holes, whose edge lies at the zone-boundary point k = (0, 0.5, 0): 5.25 mₑ at 2° from a, 6.78 at 2° from b and 5600 normal to the ab plane, with a harmonic mean of 8.87. Their density-of-states mass, that of one band with both spins which would hold as many carriers as all their valleys do, is 5.98 mₑ. At the edge's own wavevector, the next band of its spin lies 0.21 eV lower. Among the states within 0.1 eV of the edge, that vertical distance falls to about 0.01 eV. The other spin's edge lies at about the same level.", "HSE06 puts the conduction bottom at zone-boundary point k = (0.5, 0, 0.5), so the electrons' masses may differ from these.", "HSE06 puts the valence top at zone-boundary point k = (0.5, 0, 0.5), so the holes' masses may differ from these.", "The gap of these bands, 0.57 eV, is well under HSE06's, 1.60, but HSE06 can overstate the gaps of such compounds, so either may be the nearer.", "The real crystal may be a metal, without these band edges.", "The remaining notes are on the crystal's structure and ground state.", "The magnetic order is undecided, since the lowest states are too close to rank with confidence."], "on_the_method": {"known_error": "We have no test on magnets or on bands as narrow as its electrons' and holes', whose masses depend strongly on the functional and the U, and whose real carriers often hop as small polarons."}}, "run_times": {"this_property": ["r²SCAN+U single point with band energies, 9 runs (42 atoms, 80 k-points, spin-polarised): from 62 s (bands at 1 k-point) to 3.7 min (bands at 160 k-points) on 16 vCPUs (AMD EPYC), summing to 25 min.", "BoltzTraP2, band interpolation and Boltzmann transport (42 atoms, 14 bands, 464 irreducible k-points): 5 s on 4 vCPUs (AMD EPYC).", "Together these used 6.7 vCPU-hours."]}}